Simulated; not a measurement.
{"formula": "Cu3FeO6", "space_group": "Cmmm", "property": "relaxed structure and formation energy", "method": {"name": "r²SCAN+U (U = 2.5 eV on Fe)", "program": "dft", "known_error": "On oxides and halides with a U in our tests, it missed measured formation enthalpies by 0.03 eV per atom and volumes by 1% on average. Its competing phases and elements may have used any of our builds. Put on one zero, their energies agreed within 0.13 meV per atom in nine of ten, but about one magnetic run in fifty ended in another state."}, "notes": ["A learned potential took the relaxation's first steps, and DFT finished it. No distortion of lower symmetry was looked for, except any that an order of spins or orbitals brings, so the crystal may be unstable against one.", "The hull is built from a list of measured and predicted phases of these elements, in the same method. Most of those were relaxed by a learned potential and then loosely by DFT, which in a few left the potential's cell as it was.", "The energies of the metals with a U, and of O₂, F₂ and Cl₂, each have a shift that is fitted to measured formation enthalpies.", "A label such as Cu1 counts that element's sites, in the structure's order.", "The formation energy is relative to fcc Cu, Fe's fitted energy and O₂'s fitted energy.", "Our list of phases has no other structure of this formula, so none was compared.", "Its gap is called direct or indirect in the zone of the magnetic cell, which is twice as large as the crystal's primitive cell and folds its bands.", "r²SCAN+U can choose the wrong magnetic order, or give one to a crystal that really has none."], "caution": "Some of these results are doubtful; see the notes after them.", "values": {"formation_energy_eV_per_atom": -0.881, "energy_above_hull_meV_per_atom": 71, "band_gap_eV": 0.47, "gap_is_direct": true, "least_direct_gap_eV": 0.47, "density_g_per_cm3": 5.78, "volume_Å3_per_atom": 9.84, "magnetic_order": "antiferromagnetic", "kind_of_order_is_decided_in_this_method": true, "net_moment_μB_per_formula_unit": 0.0, "dimensions_of_bonding": 3, "is_polar": false, "nearest_neighbours_Å": {"Cu–O": 1.8, "Fe–O": 2.03}, "neighbours": {"Cu1": "4 O at 1.80 Å [CuO₄ square, angles 84 to 96°]", "Cu2": "6 O (4 at 1.96 and 2 at 1.99 Å) [CuO₆ octahedron, angles 78 to 102°]", "Fe": "8 O (4 at 2.03 and 4 at 2.38 Å) [distorted FeO₈ cube]", "O1": "2 Cu at 1.99 Å and 2 Fe at 2.03 Å", "O2": "3 Cu (1 at 1.80 and 2 at 1.96 Å) and 1 Fe at 2.38 Å"}, "shortest_distances_of_other_pairs_Å": {"Cu–Cu": 3.05, "Fe–Fe": 3.05, "Cu–Fe": 3.3}, "lowest_mixture_of_other_formulas": [{"formula": "Cu3O4", "space_group": "P2_1/c", "share_of_atoms": 0.7, "formation_energy_eV_per_atom": -0.753, "structure_is_by_analogy": true}, {"formula": "Fe2O3", "space_group": "R-3c", "share_of_atoms": 0.25, "formation_energy_eV_per_atom": -1.703, "structure_is_from": "the Materials Project"}, {"formula": "O2", "share_of_atoms": 0.05}], "energy_above_that_mixture_meV_per_atom": 71}, "structure": {"cell": {"a": 6.777, "b": 9.527, "c": 3.049}, "sites": [["Cu", "2a", 0, 0, 0], ["Cu", "4f", 0.25, 0.25, 0.5], ["Fe", "2b", 0.5, 0, 0], ["O", "4j", 0, 0.3599, 0.5], ["O", "8p", 0.1965, 0.1265, 0]], "relaxed_in": "r²SCAN+U (U = 2.5 eV on Fe)", "before_relaxation": {"source": "a calculated one from the Alexandria database", "space_group": "Cmmm", "cell": {"a": 6.847, "b": 9.61, "c": 3.102}, "sites": [["Cu", "2a", 0, 0, 0], ["Cu", "4f", 0.25, 0.25, 0.5], ["Fe", "2b", 0.5, 0, 0], ["O", "4j", 0, 0.3585, 0.5], ["O", "8p", 0.201, 0.1259, 0]]}}, "notes_on_the_results": {"notes": ["Through its 4 O, Cu1 shares edges with 2 Fe, and corners with 8 Cu (Cu–O–Cu 123°). Through its 6 O, Cu2 shares edges with 2 Cu and 4 Fe, and corners with 6 Cu (Cu–O–Cu 117 to 123°). Through its 8 O, Fe shares edges with 10 Cu and 2 Fe.", "The relaxed crystal is itself among the listed phases, one from Alexandria.", "In its magnetic order, a distortion strains the crystal by up to 0.5% and shifts atoms by up to 0.03 Å, which is averaged out in the structure that is given. Before that averaging, Fe has 8 O (2 at 1.99, 2 at 2.06 and 4 at 2.38 Å).", "Occupations of the d shells' natural orbitals, out of 1 for each spin, with U = 2.5 eV on Fe: Fe, majority 1.00 × 2, 0.99 × 2, 0.98 and minority 0.29, 0.22, 0.14, 0.08, 0.06.", "The crystal has moments on Cu, which has no U, and in our tests on such compounds the gap in r²SCAN+U was typically a third of HSE06's."]}, "run_times": {"relaxation_and_ground_state": ["The learned potential PET-OMat, first guess at the structure, which DFT may not use (10 atoms): 9 s on 4 vCPUs (AMD EPYC).", "r²SCAN+U single point, 9 runs (10 atoms): from 10 s (96 k-points, spin-polarised) to 18 s (288 k-points, spin-polarised, light settings) on 4 vCPUs (AMD EPYC), summing to 2.1 min.", "r²SCAN+U single point, 10 runs (spin-polarised): from 11 s to 18 s (both of those: 20 atoms, 144 k-points, light settings) on 16 vCPUs (AMD EPYC), summing to 2.2 min.", "r²SCAN+U search for the lowest filling of the orbitals (10 atoms, 45 k-points, spin-polarised, light settings): 16 s on 4 vCPUs (AMD EPYC).", "r²SCAN+U relaxation, 2 runs (spin-polarised, 6 steps): 17 s (10 atoms, 384 k-points) and 20 s (20 atoms, 5×5×5 k-mesh) on 16 vCPUs (AMD EPYC).", "r²SCAN+U single point with band energies, 2 runs (20 atoms, 192 k-points, spin-polarised): 19 s (bands at 18 k-points) and 29 s (bands at 186 k-points) on 16 vCPUs (AMD EPYC).", "Together these used 68 vCPU-minutes."]}}